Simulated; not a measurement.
{"material": "amorphous Hf₅₇Al₂₈Ba₁₅ oxide", "family": "amorphous high-κ oxides", "design": {"base": "Hf", "second": "Al", "second_percent": 28, "third": "Ba", "third_percent": 15, "fourth": null, "fourth_percent": 0, "nitrogen": 0}, "nominal_atomic_percent": {"Al": 10.33, "Ba": 5.54, "Hf": 21.03, "O": 63.1}, "method": "One cell of this glass, which learned potentials quenched from the melt and DFT then relaxed. One cell's values scatter about the glass's. Springs kept the hot anions from pairing. So fast a quench leaves more disorder than a real glass has, and the composition may really crystallise or unmix. VASP then calculated the cells in r²SCAN+rVV10 at one k-point, without spin. A cell counts as relaxed if no force is over 0.15 eV/Å. A learned potential proposes how the ions follow a strain or a field, and directions in which it slides are pinned. That can leave one cell's modulus a fifth too high. The moduli are Voigt's averages, an upper bound. Neighbours are counted within 1.32 times the cation's usual distance to its three nearest anions, and their means are over the cations. The mean bond length averages each kind of bond's median. The formation energy is from the elements' crystals and molecules, whose runs had their own cutoff and k-meshes, with no correction. The electrons' responses are plain r²SCAN's. The spectrum is of independent electrons on a finer mesh, with the empty bands raised by HSE06's shift. Tauc's line is fitted where α is 30,000 to 200,000 per cm, and no gap is given where it ends well below the cells' lowest transitions. The index is at 633 nm, from ε∞ in a finite field, with that spectrum's dispersion.", "check_against_measurements": {"summary": "Against measurements on dense films and bulk glasses of oxides and oxynitrides, this method's mean error, and its root-mean-square error in a change, were: density 1% low and 5% (45 cases); Young's modulus 18% low and 21% (29 cases); index 1% high and 3% (34 cases); dielectric constant κ 3% low and 37% (76 cases); Tauc gap 13% low and 23% (31 cases, and 1 with no value). Over amorphous materials of all sorts, they were 1% high and 2% for 50 bond lengths, and 1% high and 13% for 53 coordination numbers. No formation energy or thermal conductivity was compared.", "properties": {"density": {"bar": "met", "least_change_taken_as_resolved": "12%"}, "Young's modulus": {"bar": "missed, with an error in a change of 21% (23% among films), against a bar of 11% and 64% for predicting no change", "least_change_taken_as_resolved": "26%"}, "refractive index": {"bar": "missed, with an error in a change of 4.1% among films, against a bar of 3.5% and 19% for predicting no change", "least_change_taken_as_resolved": "7%"}, "dielectric constant κ": {"bar": "missed, with an error in a change of 37% (45% among films), against a bar of 15% and 90% for predicting no change", "least_change_taken_as_resolved": "57%"}, "Tauc gap": {"bar": "missed, with an error in a change of 23%, against a bar of 9% and 39% for predicting no change", "least_change_taken_as_resolved": "26%"}, "mean bond length": {"bar": "missed, with an error in a change of 2.7% among films, against a bar of 2% and 22% for predicting no change", "least_change_taken_as_resolved": "4%"}, "mean coordination number": {"bar": "missed, with an error in a change of 13% (15% among films), against a bar of 10% and 69% for predicting no change", "least_change_taken_as_resolved": "17%"}}}, "atoms_in_the_cell": {"Al": 10, "Ba": 6, "Hf": 20, "O": 61}, "density_g_per_cm3": 7.027, "youngs_modulus_gpa": 106.608, "mean_coordination": 5.861, "mean_bond_length_angstrom": 2.214, "formation_energy_ev_per_atom": -3.535, "bulk_modulus_gpa": 99.185, "shear_modulus_gpa": 40.355, "failures": [], "structure_from_the_learned_potential": {"cubic_cell_side_angstrom": 11.051, "positions_angstrom": {"Al": [[5.336, 6.173, 3.785], [5.229, 1.222, 4.495], [0.091, 10.322, 10.209], [9.95, 7.946, 7.707], [7.082, 6.499, 8.526], [3.477, 11.01, 6.614], [2.932, 1.953, 0.794], [9.607, 3.968, 3.36], [2.699, 4.042, 10.231], [4.992, 5.156, 1.294]], "Ba": [[1.477, 6.543, 3.97], [4.943, 0.021, 9.876], [0.048, 4.258, 7.064], [7.396, 1.776, 1.71], [6.55, 8.895, 2.162], [0.468, 1.102, 2.999]], "Hf": [[4.518, 7.45, 6.508], [6.683, 9.873, 6.615], [3.891, 9.729, 4.058], [6.133, 4.298, 6.26], [2.336, 9.475, 0.834], [7.868, 9.054, 10.057], [9.216, 2.018, 9.393], [1.818, 8.452, 8.044], [0.494, 6.676, 10.422], [0.217, 0.323, 7.13], [8.304, 6.428, 5.257], [9.62, 9.27, 4.586], [3.648, 3.433, 3.847], [8.512, 1.397, 5.565], [10.138, 8.869, 1.569], [10.873, 3.716, 0.408], [4.337, 7.297, 9.841], [7.907, 5.723, 0.749], [3.221, 2.901, 7.081], [5.899, 3.675, 9.856]], "O": [[6.797, 5.366, 4.432], [0.036, 3.76, 2.415], [4.174, 5.35, 10.763], [10.684, 0.029, 5.213], [4.054, 5.153, 2.827], [2.695, 2.466, 2.45], [4.648, 7.822, 4.093], [4.61, 5.652, 5.479], [9.199, 2.29, 3.895], [6.414, 7.657, 10.113], [7.28, 5.214, 9.818], [2.485, 4.06, 8.499], [9.928, 5.609, 0.086], [5.31, 10.78, 3.318], [1.565, 2.667, 10.997], [9.85, 7.646, 5.994], [4.744, 2.821, 5.558], [8.096, 8.018, 4.08], [7.624, 5.576, 7.039], [9.91, 9.076, 10.412], [0.151, 6.924, 8.399], [6.091, 6.367, 1.969], [9.59, 1.7, 7.229], [10.844, 8.241, 3.351], [9.633, 2.092, 0.32], [9.188, 10.188, 2.79], [7.574, 3.027, 6.032], [8.505, 7.71, 0.968], [7.204, 10.435, 0.211], [1.993, 10.251, 6.978], [8.503, 10.277, 6.018], [4.582, 9.663, 6.092], [8.446, 7.668, 8.513], [10.912, 9.398, 7.796], [5.327, 2.424, 3.22], [1.428, 5.067, 10.99], [3.508, 0.589, 4.939], [1.67, 9.649, 9.847], [2.343, 7.086, 9.566], [3.949, 8.626, 8.324], [2.334, 3.806, 5.341], [7.02, 10.128, 8.514], [9.771, 5.157, 4.654], [2.466, 7.516, 6.335], [2.39, 9.419, 2.864], [0.873, 7.85, 0.93], [5.184, 3.709, 7.973], [4.042, 1.122, 7.726], [1.448, 1.867, 7.015], [6.255, 4.059, 0.803], [10.225, 3.631, 9.345], [6.545, 0.626, 5.511], [10.641, 0.571, 9.207], [4.083, 2.773, 10.69], [7.174, 2.193, 9.747], [0.344, 10.456, 0.942], [4.055, 8.585, 0.326], [8.532, 4.445, 2.063], [3.139, 0.247, 0.725], [6.556, 7.936, 6.316], [5.286, 6.419, 8.133]]}}, "structure_relaxed_by_dft": {"cubic_cell_side_angstrom": 11.005, "positions_angstrom": {"Al": [[5.284, 6.147, 3.765], [5.216, 1.211, 4.482], [0.092, 10.211, 10.129], [9.908, 7.91, 7.659], [7.073, 6.41, 8.486], [3.466, 10.966, 6.618], [2.896, 1.953, 0.771], [9.548, 3.993, 3.34], [2.658, 4.073, 10.201], [4.943, 5.132, 1.295]], "Ba": [[1.366, 6.365, 3.875], [4.976, 0.026, 9.864], [0.024, 4.265, 7.044], [7.384, 1.762, 1.726], [6.487, 8.877, 2.146], [0.416, 1.119, 2.912]], "Hf": [[4.502, 7.411, 6.463], [6.674, 9.805, 6.586], [3.829, 9.699, 4.065], [6.127, 4.262, 6.205], [2.337, 9.425, 0.819], [7.876, 8.921, 10.054], [9.172, 1.999, 9.392], [1.813, 8.388, 7.968], [0.464, 6.728, 10.366], [0.205, 0.339, 7.13], [8.226, 6.462, 5.23], [9.606, 9.27, 4.588], [3.617, 3.396, 3.835], [8.525, 1.372, 5.529], [10.106, 8.842, 1.591], [10.793, 3.78, 0.417], [4.324, 7.259, 9.795], [7.829, 5.723, 0.702], [3.217, 2.905, 7.075], [5.861, 3.625, 9.814]], "O": [[6.768, 5.351, 4.387], [0.06, 3.852, 2.433], [4.128, 5.33, 10.722], [10.606, 0.121, 5.193], [4.004, 5.125, 2.819], [2.661, 2.437, 2.435], [4.625, 7.804, 4.092], [4.594, 5.608, 5.452], [9.168, 2.312, 3.854], [6.435, 7.508, 10.163], [7.284, 5.118, 9.737], [2.479, 4.096, 8.467], [9.854, 5.655, 0.049], [5.242, 10.736, 3.29], [1.536, 2.709, 10.962], [9.814, 7.622, 5.951], [4.738, 2.789, 5.538], [8.043, 8.081, 4.073], [7.61, 5.528, 6.992], [9.953, 8.872, 10.338], [0.168, 6.885, 8.317], [6.038, 6.349, 1.974], [9.547, 1.721, 7.23], [10.797, 8.205, 3.362], [9.618, 2.094, 0.361], [9.187, 10.198, 2.798], [7.559, 2.993, 5.972], [8.459, 7.706, 0.986], [7.289, 10.378, 0.202], [1.974, 10.199, 6.922], [8.522, 10.22, 6.092], [4.581, 9.626, 6.081], [8.41, 7.6, 8.461], [10.861, 9.361, 7.767], [5.3, 2.416, 3.199], [1.383, 5.1, 10.947], [3.493, 0.603, 4.947], [1.676, 9.569, 9.788], [2.337, 7.05, 9.525], [3.931, 8.572, 8.269], [2.316, 3.78, 5.34], [6.952, 9.966, 8.503], [9.712, 5.188, 4.617], [2.46, 7.468, 6.265], [2.347, 9.436, 2.842], [0.899, 7.81, 0.987], [5.174, 3.713, 7.932], [4.049, 1.12, 7.725], [1.455, 1.86, 7.062], [6.227, 4.068, 0.793], [10.164, 3.63, 9.33], [6.569, 0.585, 5.438], [10.556, 0.529, 9.187], [4.061, 2.768, 10.644], [7.129, 2.13, 9.734], [0.318, 10.395, 0.898], [4.083, 8.58, 0.308], [8.516, 4.443, 1.999], [3.101, 0.252, 0.68], [6.557, 7.867, 6.241], [5.293, 6.402, 8.105]]}}, "run_times": ["melt and quench on the learned potential PET-MAD-S 1.6 (with VASP's single points, to correct its pressure), 6 runs (97 to 103 atoms): 6,800 to 8,560 s each on 4 vCPUs (AMD EPYC).", "r²SCAN+rVV10 relaxation in VASP, 6 runs (97 to 103 atoms): 514 to 1,581 s each on 16 vCPUs (AMD EPYC, Intel Xeon).", "r²SCAN response to a field in VASP, 4 runs (98 to 100 atoms): 861 to 1,764 s each on 16 vCPUs (AMD EPYC, Intel Xeon).", "r²SCAN+rVV10 force constants in VASP, 4 runs (98 to 100 atoms): 704 to 1,669 s each on 16 vCPUs (AMD EPYC, Intel Xeon).", "r²SCAN+rVV10 elastic constants in VASP, 6 runs (97 to 103 atoms): 1,223 to 2,543 s each on 16 vCPUs (AMD EPYC).", "HSE06 levels in VASP, 4 runs (98 to 100 atoms): 259 to 368 s each on 16 vCPUs (AMD EPYC, Intel Xeon).", "r²SCAN optical spectrum in VASP, 4 runs (98 to 100 atoms): 580 to 1,037 s each on 16 vCPUs (AMD EPYC, Intel Xeon)."]}